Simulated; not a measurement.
{"formula": "CrBrCl2", "space_group": "C2/m", "property": "effective masses", "method": {"name": "r²SCAN+U+rVV10 without spin–orbit coupling or phonons, as the bare bands' conductivity masses, averaged over each edge's carriers at 300 K", "program": "The DFT code and BoltzTraP2 26.3.1"}, "notes": ["The layers lie in the ab plane.", "A carrier's mass is the harmonic mean over directions.", "The distance to the next band is the least at one k-point, among the states within 0.1 eV of the edge.", "A density-of-states mass is that of one band with both spins which would hold as many carriers.", "The moments are held in their order, which a real crystal may have lost at 300 K. Another order, even of nearly the same energy, can halve or double a heavy mass.", "These masses can depend strongly on the U, and with the same U two codes differed by a quarter in one of our tests. Real carriers in such a crystal may hop as small polarons, which are left out.", "Coordinates of k are in the reciprocal axes of the conventional cell.", "The remaining notes are on the crystal's structure and ground state.", "In our tests on five chlorides and bromides, the gap in r²SCAN with a U was up to 1.5 eV too narrow.", "r²SCAN+U+rVV10 can choose the wrong magnetic order, or give one to a crystal that really has none."], "caution": "Some of these results are doubtful; see the notes after them.", "values": {"electron_mass_mₑ": 2.7, "electron_masses_by_direction_mₑ": {"at 8° from [101]": 1.3, "along b": 4.7, "at 9° from [10−1]": 8.7}, "electron_mass_within_layers_mₑ": 4.2, "electron_density_of_states_mass_mₑ": 3.0, "effective_density_of_conduction_states_at_300_K_per_cm3": 1.3e+20, "conduction_bottom_at": "near k = (0.19, 1, 0.34)", "distance_to_the_next_conduction_band_of_its_spin_eV": 0.01, "distance_to_the_conduction_bottom_of_the_other_spin_eV": 1.08, "hole_mass_mₑ": 3.1, "hole_masses_by_direction_mₑ": {"at 5° from [10−1]": 2.7, "along b": 3.1, "at 4° from [101]": 3.6}, "hole_mass_within_layers_mₑ": 3.0, "hole_density_of_states_mass_mₑ": 1.9, "effective_density_of_valence_states_at_300_K_per_cm3": 6.5e+19, "valence_top_at": "zone-boundary point k = (0, 1, 0)", "distance_to_the_next_valence_band_of_its_spin_eV": 0.31, "distance_to_the_valence_top_of_the_other_spin_eV": 0.5}, "structure": {"cell": {"a": 6.014, "b": 10.738, "c": 6.15, "beta": 107.13}, "sites": [["Cr", "4g", 0, 0.1697, 0], ["Br", "4i", 0.227, 0, 0.2457], ["Cl", "8j", 0.2467, 0.3209, 0.227]], "relaxed_in": "r²SCAN+U+rVV10 (U = 1 eV on Cr)", "starting_structure": "a calculated one, made by putting other elements into a structure from the Materials Project or the Crystallography Open Database and relaxing it with the learned potential PET-OMat"}, "ground_state": {"method": "r²SCAN+U+rVV10", "program": "dft", "energy_above_hull_meV_per_atom": 1, "magnetic_order": "ferromagnetic", "kind_of_order_is_decided_in_this_method": false}, "notes_on_the_results": {"notes": ["The remaining notes are on the crystal's structure and ground state.", "The magnetic order is undecided, since the lowest states are too close to rank with confidence.", "The gap depends on the order: in r²SCAN+U+rVV10 and on the same k-points, another state, with opposed spins and no net moment, has a gap that is 0.29 eV wider."], "on_the_method": {"known_error": "We have no test on magnets or on bands as narrow as its holes', whose masses depend strongly on the functional and the U, and whose real carriers often hop as small polarons."}}, "run_times": {"this_property": ["r²SCAN+U+rVV10 single point with band energies, 6 runs (8 atoms, 192 k-points, spin-polarised): from 8 s (bands at 1 k-point) to 23 s (bands at 296 k-points) on 16 vCPUs (AMD EPYC), summing to 1.7 min.", "BoltzTraP2, band interpolation and Boltzmann transport (8 atoms, 8 bands, 614 irreducible k-points): 9 s on 4 vCPUs (Intel Xeon).", "Together these used 28 vCPU-minutes."]}}